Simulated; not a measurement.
{"subject": "a clean grain boundary", "material": "Ir (fcc)", "boundary": "Σ5 (001) twist boundary", "method": "Plane-wave PAW DFT in our DFT code, at 0 K, without vibrations or spin–orbit coupling. The cell is a periodic bicrystal of 70 atoms, with two equivalent boundaries about 14 Å apart. r²SCAN relaxed its atoms (to 0.01 eV/Å, from a shaken start in place of the program's test for saddles) and its third vector, with the other two held at r²SCAN's bulk lattice. The boundary's energy is the bicrystal's excess over the perfect crystal, on the same k-points in the plane. The work of separation is the energy to part one boundary into two faces in the same repeat, so it has no plastic work and no larger reconstruction. The faces are as the cut leaves them, and may keep part of the boundary. r²SCAN relaxed the faces on a coarser mesh, and their energy is on the bicrystal's. The values in PBEsol and RPBE are single points on r²SCAN's structures, scaled evenly to each method's own bulk volume. The bicrystal's mesh has 98 k-points, a Gaussian smearing of 0.15 eV is extrapolated to none, and the smooth cutoff's middle is 570 eV in r²SCAN, 450 eV in PBEsol and 450 eV in RPBE. The search for lower electronic states was on for these energies.", "search": "Potentials only proposed the structures. 1,067 trials, many with annealing, varied the grains' slide and the boundary's number of atoms, in repeats of up to 2 coincidence cells. Most ran on the learned potential NEP89, and the learned potential PET-MAD ranked the best. The first two searches, which were independent, ended on the same energy. r²SCAN relaxed 4 candidates, and this is the lowest that ended soundly, or the simplest within 0.003 J/m² plus 0.7% of it. The cut is the weakest that the potential found among 55 flat and wavy ones.", "lab_check": "This sort missed its lab check, of clean boundaries in metals. The median of three of our higher-energy boundaries stood for a polycrystal. The energies were measured hot, and ours are at 0 K. Works of separation are unchecked.", "our_tests": "These are of samples from all our crystals. Of 62 boundaries searched again, about three times as long and from other seeds, 4 fell by 3 to 5% in energy and no other by over 1%. In 30, grains 1.7 times as thick changed the energy by 1.3% on average (at most 6.5%), and the excess volume by 0.03 Å (10% of its mean). Relaxing 13 again, with no symmetry and the program's own tolerances and test for saddles, left 12 within 0.5%, while one grain of the other transformed. On six, VASP's r²SCAN was within 3% of our DFT code's in the work of separation, and in the energy within 4%, or 0.003 J/m² for a twin of 0.02.", "geometry": {"disorientation_deg": 36.9, "lower_grain's_directions": {"x": "[310]", "y": "[-130]"}, "r²SCAN_lattice_constants_A": [3.845, 3.845, 3.845], "in_series": ["twist on (001), at 36.9° (the twist angle)"]}, "boundary_energy_J_m2": {"r²SCAN": 1.34, "PBEsol": 1.477, "RPBE": 1.241}, "work_of_separation_J_m2": {"r²SCAN": 4.97, "PBEsol": 5.15, "RPBE": 4.04}, "agreement": "The methods agree on the sign of the boundary's energy, and span 18% of r²SCAN's value. The methods agree on the sign of the work of separation, and span 22% of r²SCAN's value.", "r²SCAN_form": {"about": "A bond joins atoms within 3.28 Å. An atom is disturbed if its nearest shells, of twelve or more atoms, lie, as a root mean square, over a tenth of the shortest bond from their places in either grain. A hole's radius is the distance from its middle to the nearest nucleus. Counts are for one boundary.", "excess_volume_A3_per_A2": 0.26, "repeat_in_coincidence_cells": 1, "repeat's_area_A2": 37.0, "the_boundary's_plane_is": "no mirror or glide plane", "disturbed_atoms_per_nm2": 27.1, "net_bonds_missing_per_nm2": 21.6, "bonds_cut_in_separation_per_nm2": 32.5, "shortest_distances_A": {"bicrystal": {"Ir–Ir": 2.5}, "bulk": {"Ir–Ir": 2.72}}, "roomiest_hole's_radius_A": {"bicrystal": 2.02, "bulk": 1.92}}, "r²SCAN_sites": {"about": "The 2 most disturbed of the boundary's unlike sites, and then the bulk's.", "columns": ["element", "height_over_the_boundary_A", "in_each_repeat", "bonds", "shortest_bond_A", "mean_bond_A", "voronoi_volume_A3", "bader_charge_e"], "rows": [["Ir", 0.87, 2, 12, 2.75, 2.8, 15.9, -0.01], ["Ir", 1.17, 8, 10, 2.5, 2.68, 15.0, -0.01], ["Ir", "bulk", null, 12, 2.72, 2.72, 14.2, 0.0]]}, "r²SCAN_other_forms": [{"repeat_in_coincidence_cells": 2, "boundary_energy_J_m2": 1.407, "excess_volume_A3_per_A2": 0.28}, {"repeat_in_coincidence_cells": 2, "boundary_energy_J_m2": 1.414, "excess_volume_A3_per_A2": 0.27}], "r²SCAN_structure": {"about": "The relaxed bicrystal, in Cartesian Å. One boundary lies at z = 13.72, and the other at about 0.", "cell": [[6.079, 0.0, 0.0], [0.0, 6.079, 0.0], [-1.223, -2.433, 27.438]], "atoms": ["Ir 0.00 0.00 0.86", "Ir 2.44 1.23 1.17", "Ir 3.63 4.85 1.17", "Ir 4.85 2.44 1.17", "Ir 1.23 3.63 1.17", "Ir 0.60 1.81 3.00", "Ir 5.47 4.27 3.00", "Ir 1.81 5.47 3.00", "Ir 4.27 0.60 3.00", "Ir 3.04 3.04 3.04", "Ir 1.21 3.65 4.94", "Ir 2.43 1.20 4.94", "Ir 3.65 4.87 4.94", "Ir 4.87 2.43 4.94", "Ir 0.00 0.00 4.94", "Ir 5.46 4.26 6.86", "Ir 0.62 1.82 6.86", "Ir 3.04 3.04 6.86", "Ir 1.82 5.46 6.86", "Ir 4.26 0.62 6.86", "Ir 0.00 0.00 8.78", "Ir 1.20 3.65 8.79", "Ir 4.87 2.43 8.79", "Ir 3.65 4.87 8.79", "Ir 2.43 1.21 8.79", "Ir 3.04 3.04 10.69", "Ir 1.81 -0.60 10.72", "Ir 5.47 4.27 10.72", "Ir 0.60 1.81 10.72", "Ir 4.27 0.60 10.72", "Ir 4.85 2.44 12.55", "Ir 2.44 1.23 12.55", "Ir 3.63 4.85 12.55", "Ir 1.23 3.63 12.55", "Ir 0.00 0.00 12.86", "Ir 3.04 3.04 14.59", "Ir 1.80 0.59 14.89", "Ir 0.59 4.27 14.89", "Ir -0.60 1.81 14.89", "Ir 4.27 -0.60 14.89", "Ir 4.85 3.65 16.72", "Ir 1.23 2.43 16.72", "Ir 3.64 1.22 16.72", "Ir 2.43 -1.23 16.72", "Ir 0.00 0.00 16.76", "Ir 3.04 3.04 18.65", "Ir 4.24 -0.61 18.66", "Ir 0.60 4.24 18.66", "Ir -0.61 1.83 18.66", "Ir 1.83 0.60 18.66", "Ir 4.86 3.66 20.57", "Ir 2.43 -1.22 20.58", "Ir 3.65 1.22 20.58", "Ir 1.21 2.42 20.58", "Ir 0.00 -0.01 20.59", "Ir 3.03 3.04 22.50", "Ir -0.61 1.81 22.50", "Ir 0.62 -1.83 22.50", "Ir 4.26 -0.60 22.50", "Ir 1.82 0.61 22.51", "Ir 4.86 3.64 24.40", "Ir 2.43 -1.21 24.44", "Ir 3.63 1.22 24.44", "Ir 1.21 2.42 24.44", "Ir 0.01 0.00 24.44", "Ir 4.26 -0.62 26.27", "Ir -0.62 1.84 26.27", "Ir 0.59 -1.84 26.27", "Ir 3.05 3.05 26.27", "Ir 1.82 0.61 26.57"]}, "run_times": ["search for the boundary's low forms, on the learned potential NEP89 (in LAMMPS) and the learned potential PET-MAD, 2 runs: 438 to 485 s each on 16 vCPUs (AMD EPYC).", "r²SCAN relaxation of the bulk, in our DFT code (1 atoms): 14 s on 16 vCPUs (AMD EPYC).", "r²SCAN relaxation of one form of the boundary, with single points of it and of the perfect crystal, in our DFT code, 2 runs (70 to 75 atoms): 452 to 703 s each on 16 vCPUs (AMD EPYC).", "r²SCAN relaxation of one form of the boundary, with single points of it and of the perfect crystal, in our DFT code, 2 runs (140 to 150 atoms): 317 to 473 s each on 32 vCPUs (AMD EPYC).", "search for the boundary's lowest vacancy and self-interstitial, on the search's potentials (140 atoms): 138 s on 16 vCPUs (Intel Xeon).", "r²SCAN relaxation of the boundary's supercell, in our DFT code, 2 runs (140 atoms): 112 to 146 s each on 16 vCPUs (AMD EPYC).", "search for the weakest cut, on the learned potential PET-MAD (70 atoms): 60 s on 16 vCPUs (AMD EPYC).", "r²SCAN relaxation and single point of the cleaved cell, in our DFT code (70 atoms): 1,611 s on 16 vCPUs (AMD EPYC).", "r²SCAN single points of the bicrystal and the perfect crystal, in our DFT code (70 atoms): 844 s on 16 vCPUs (AMD EPYC).", "PBEsol relaxation of the bulk, in our DFT code (1 atoms): 16 s on 16 vCPUs (AMD EPYC).", "PBEsol single points of the bicrystal and the perfect crystal, in our DFT code (70 atoms): 344 s on 16 vCPUs (AMD EPYC).", "PBEsol single point of the cleaved cell, in our DFT code (70 atoms): 447 s on 16 vCPUs (AMD EPYC).", "RPBE relaxation of the bulk, in our DFT code (1 atoms): 12 s on 16 vCPUs (AMD EPYC).", "RPBE single points of the bicrystal and the perfect crystal, in our DFT code (70 atoms): 368 s on 16 vCPUs (AMD EPYC).", "RPBE single point of the cleaved cell, in our DFT code (70 atoms): 309 s on 16 vCPUs (AMD EPYC).", "r²SCAN single points of the bicrystal and the perfect crystal, in our DFT code, 2 runs (140 to 150 atoms): 1,278 to 1,782 s each on 32 vCPUs (AMD EPYC)."]}